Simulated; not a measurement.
{"material": "amorphous SiO₂/largely crystalline HfO₂ with an oxide layer of 75% Sn and 25% Sc", "family": "dipole layers between amorphous silica and largely crystalline hafnia", "design": {"dopant": "Sc", "codopant": "Sn", "share": 75}, "added_cations_1e14_per_cm2": {"Sc": 1.81, "Sn": 5.44}, "method": "Learned potentials made this structure. NEP89 quenched the two films, and PET-MAD relaxed them, and then, with every mass set to 25 u, melted the middle of the stack at 5000 K, held it at 3200 K for 4.5 ps, cooled it to 1400 K in 9 ps and then to 100 K, and relaxed it. r²SCAN at 500 eV (PAW, Γ point, dipole correction) then relaxed it for up to 12 steps, towards 0.12 eV/Å. Atoms tagged 0 stayed where the potentials put them, and those tagged 2 moved as one body. The undoped stacks' and crystalline oxides' values were calculated beforehand in the DFT code, with the same PAW files. A threshold shift is the vacuum step of a blank, which is the same stack with a layer of HfO₂, less this stack's.", "check_against_measurements": "This method missed its check: for six elements, differences between mean shifts were 0.32 V off, where 0.25 was allowed and predicting no change gives 0.44. That supports a large change's direction, and not its size. The other quantities are unchecked. Measured with Sc alone, in other stacks: −0.05 V for a whole film of its oxide, with fixed charge taken out (Adachi et al., ECS Transactions 11(4), 157, 2007). No measured shift was compared for Sn.", "limits": "There is no silicon channel, gate metal or fixed charge, and the layer was put at the interface by hand. The potentials have no explicit long-range electrostatics. PET-MAD's energies favour large dipoles more than r²SCAN's do, so it probably exaggerates differences between layers. The slab's free faces can set its gap. The melt's height is fixed by an assumed volume for each oxide, which the added thickness mostly repeats.", "note": "This is one small glass. Its step scatters from glass to glass by 0.6 to 1.2 V, depending on the layer, so only the mean of many is a prediction. A state's shares are as the DFT code divides it among the atoms, and another division would give other shares.", "zero_of_the_shifts": "The blank only adds HfO₂ to HfO₂, which should shift nothing, yet its vacuum step lies 0.26 ± 0.05 V from that of the stack with no layer, for an unknown cause. So the zero of these shifts is unsure by about that much, and those from the blank were mostly more negative than the measured ones. This layer's mean shift is negative from the blank and positive from the stack with no layer, so the calculation doesn't show which way it moves a threshold.", "threshold_shift_of_all_cells_V": {"mean": -0.063, "standard_error": 0.071, "cells": 120, "mean_from_the_stack_with_no_layer": 0.221}, "r2SCAN": {"vacuum_step_hafnia_less_silica_eV": -0.747, "slab_gap_eV": 3.277, "highest_filled_state_shares": {"Si": 0.0, "O": 0.95, "Hf": 0.04, "Sc": 0.0, "Sn": 0.0}, "lowest_empty_state_shares": {"Si": 0.05, "O": 0.53, "Hf": 0.01, "Sc": 0.07, "Sn": 0.34}, "threshold_shift_V": -0.797, "largest_force_left_eV_per_angstrom": 0.089, "dopants": {"Sc": {"effective_coordination_number": 3.67, "oxygen_bond_angstrom": 2.052, "share_of_its_oxygens_on_Si": 0.57, "share_of_its_oxygens_on_Hf": 0.14}, "Sn": {"effective_coordination_number": 5.09, "oxygen_bond_angstrom": 2.029, "share_of_its_oxygens_on_Si": 0.34, "share_of_its_oxygens_on_Hf": 0.55}}, "Si_O_Si_bridges": 41, "oxygens_on_one_Si": 14, "O_O_bonds": 0}, "structure_from_the_learned_potentials": {"cell_angstrom": [10.5, 10.5, 29.0], "elements": "Si O Si Si Si O O O O Si O O Si O O O O O Si O O Si O O Si Si O Si O Si O O O O Si O O Si O Si O O O Si Si O Si Si Si O Si O O O Si O O O O O O O O Si O O O O O Si O O Hf O Hf O O O O O O Hf O O O Hf Hf O Hf O O Hf Hf Hf O O Hf O Hf O O Hf Hf Hf O Hf O O O Hf O O Hf Hf Hf O O O O O O Hf O O Hf O O O O O O O O O O Hf O O Hf Hf O O O O Sc O O Sn O Sn O O Sn O Sn Sc O O O O O Sn O O O O Sn", "tags": "00001001110001000001110011011001110110111000011011000011100110111100100022121212221221212222211121112112212222112212212112211122222111111211111111111111111111111111111", "positions_angstrom": [[8.664, 9.329, 6.314], [10.185, 8.838, 6.253], [7.684, 6.596, 6.167], [7.259, 2.282, 8.592], [7.615, 8.577, 11.787], [2.057, 10.131, 6.235], [5.978, 1.662, 7.799], [10.364, 7.366, 10.241], [4.625, 6.936, 12.405], [2.806, 2.37, 9.184], [9.453, 3.037, 5.32], [3.985, 9.291, 7.71], [4.941, 5.082, 6.34], [9.871, 9.915, 9.701], [10.035, 4.465, 7.569], [1.264, 8.725, 8.298], [8.048, 9.364, 7.834], [1.68, 3.224, 8.366], [7.469, 8.053, 8.633], [1.789, 7.514, 14.105], [3.767, 7.237, 9.791], [2.553, 8.912, 14.438], [6.226, 5.941, 5.824], [8.746, 0.332, 5.703], [5.324, 4.394, 9.249], [4.177, 6.232, 11.022], [8.416, 2.32, 7.477], [9.022, 0.453, 10.576], [4.19, 3.244, 9.429], [5.539, 1.998, 6.253], [4.389, 0.881, 5.983], [0.474, 5.766, 12.312], [8.637, 5.278, 11.047], [7.917, 1.372, 9.781], [3.386, 0.126, 7.024], [2.528, 1.873, 10.729], [0.447, 4.852, 9.977], [2.026, 5.938, 6.187], [8.064, 10.172, 11.683], [5.307, 7.92, 13.517], [6.803, 3.683, 9.242], [6.88, 1.986, 5.33], [7.811, 8.13, 5.565], [4.512, 8.522, 9.011], [0.859, 4.606, 8.483], [10.042, 1.295, 11.502], [9.55, 1.94, 12.926], [1.22, 8.806, 6.677], [10.161, 5.892, 10.934], [5.575, 5.457, 10.463], [9.922, 4.499, 5.94], [8.8, 5.603, 5.544], [1.813, 5.718, 7.788], [5.887, 7.891, 8.492], [0.613, 4.661, 13.482], [10.285, 3.348, 13.049], [6.161, 8.958, 12.502], [4.932, 5.23, 7.943], [3.539, 5.602, 5.721], [1.661, 9.258, 10.818], [2.247, 10.079, 13.363], [0.9, 5.006, 5.424], [4.491, 9.663, 10.216], [0.572, 8.78, 9.777], [7.668, 8.1, 10.235], [6.103, 4.108, 17.746], [4.967, 3.49, 6.029], [1.839, 7.519, 5.934], [9.653, 1.005, 14.223], [8.409, 1.913, 5.906], [7.998, 6.759, 7.781], [3.024, 1.074, 8.268], [6.315, 5.507, 22.154], [7.427, 3.757, 21.864], [5.005, 0.368, 19.53], [10.148, 0.254, 21.666], [2.099, 9.072, 16.043], [7.758, 2.008, 23.678], [8.9, 1.988, 19.318], [4.949, 2.004, 23.63], [10.147, 3.75, 21.662], [3.651, 0.254, 23.253], [4.369, 1.11, 12.458], [2.179, 0.253, 21.861], [7.429, 0.259, 21.864], [2.014, 8.938, 18.096], [1.064, 2.004, 22.143], [3.613, 5.435, 19.813], [1.065, 9.004, 22.146], [2.507, 9.005, 23.676], [2.506, 2.007, 23.669], [8.903, 3.754, 23.251], [1.065, 5.503, 22.144], [9.917, 3.622, 19.619], [8.814, 9.149, 19.889], [7.92, 2.489, 16.084], [6.316, 9.008, 22.152], [7.472, 4.82, 13.876], [9.935, 7.297, 19.533], [0.804, 5.636, 20.01], [4.899, 0.257, 21.67], [4.613, 7.347, 19.554], [8.355, 0.666, 15.7], [8.902, 0.256, 23.253], [7.76, 5.505, 23.68], [2.985, 3.849, 15.678], [10.201, 2.005, 23.622], [4.95, 5.506, 23.629], [2.177, 7.254, 21.862], [6.313, 2.007, 22.153], [7.694, 5.567, 16.274], [2.251, 2.14, 16.199], [3.652, 7.253, 23.254], [3.649, 3.754, 23.253], [9.94, 0.306, 19.438], [10.146, 7.253, 21.662], [4.949, 9.004, 23.626], [3.172, 7.229, 18.138], [2.506, 5.504, 23.675], [5.97, 7.42, 18.082], [8.83, 5.308, 19.377], [8.905, 7.255, 23.254], [7.759, 9.011, 23.68], [0.875, 1.997, 20.039], [2.121, 5.501, 18.406], [3.391, 3.959, 17.797], [4.898, 7.255, 21.669], [10.201, 5.502, 23.619], [4.898, 3.754, 21.671], [2.178, 3.756, 21.858], [10.201, 9.0, 23.622], [6.086, 5.523, 19.982], [0.847, 8.845, 19.877], [6.039, 8.994, 20.086], [5.988, 2.118, 20.063], [6.675, 3.919, 15.741], [2.137, 4.081, 13.771], [7.427, 7.258, 21.87], [4.841, 3.76, 19.401], [7.225, 5.815, 18.256], [3.657, 1.866, 19.165], [8.481, 7.441, 18.119], [6.305, 7.248, 14.555], [0.67, 7.232, 17.8], [6.324, 0.844, 12.776], [6.816, 0.35, 14.557], [1.046, 0.295, 18.11], [8.208, 6.632, 14.532], [3.224, 4.985, 11.327], [7.366, 9.086, 18.411], [8.834, 10.28, 17.494], [4.181, 8.707, 14.33], [3.075, 10.402, 11.532], [4.834, 3.662, 15.04], [0.7, 6.974, 15.666], [3.636, 3.205, 12.117], [10.302, 5.37, 14.724], [5.63, 3.231, 12.076], [3.592, 9.365, 19.276], [8.413, 7.545, 12.688], [0.753, 3.768, 18.132], [1.956, 2.109, 18.163], [2.04, 5.557, 16.285], [7.961, 2.315, 12.607], [6.101, 0.026, 17.925], [9.442, 7.876, 15.424], [7.312, 4.199, 11.999]]}, "structure_after_r2SCAN": {"cell_angstrom": [10.5, 10.5, 29.0], "elements": "Si O Si Si Si O O O O Si O O Si O O O O O Si O O Si O O Si Si O Si O Si O O O O Si O O Si O Si O O O Si Si O Si Si Si O Si O O O Si O O O O O O O O Si O O O O O Si O O Hf O Hf O O O O O O Hf O O O Hf Hf O Hf O O Hf Hf Hf O O Hf O Hf O O Hf Hf Hf O Hf O O O Hf O O Hf Hf Hf O O O O O O Hf O O Hf O O O O O O O O O O Hf O O Hf Hf O O O O Sc O O Sn O Sn O O Sn O Sn Sc O O O O O Sn O O O O Sn", "tags": "00001001110001000001110011011001110110111000011011000011100110111100100022121212221221212222211121112112212222112212212112211122222111111211111111111111111111111111111", "positions_angstrom": [[8.664, 9.329, 6.314], [10.185, 8.838, 6.253], [7.684, 6.596, 6.167], [7.259, 2.282, 8.592], [7.686, 8.78, 11.723], [2.057, 10.131, 6.235], [5.978, 1.662, 7.799], [10.298, 7.498, 10.099], [4.717, 7.074, 12.346], [2.818, 2.394, 9.164], [9.453, 3.037, 5.32], [3.985, 9.291, 7.71], [4.941, 5.082, 6.34], [9.976, 10.098, 9.662], [10.035, 4.465, 7.569], [1.264, 8.725, 8.298], [8.048, 9.364, 7.834], [1.68, 3.224, 8.366], [7.469, 8.053, 8.633], [1.731, 8.038, 13.9], [3.764, 7.25, 9.769], [2.574, 9.377, 14.253], [6.226, 5.941, 5.824], [8.746, 0.332, 5.703], [5.335, 4.413, 9.249], [4.225, 6.304, 11.016], [8.416, 2.32, 7.477], [9.125, 0.617, 10.552], [4.202, 3.259, 9.428], [5.539, 1.998, 6.253], [4.389, 0.881, 5.983], [0.472, 6.097, 12.192], [8.618, 5.462, 10.902], [7.895, 1.393, 9.786], [3.386, 0.126, 7.024], [2.492, 1.933, 10.691], [0.454, 4.934, 9.966], [2.026, 5.938, 6.187], [8.241, 10.329, 11.697], [5.344, 8.178, 13.386], [6.807, 3.7, 9.215], [6.88, 1.986, 5.33], [7.811, 8.13, 5.565], [4.512, 8.522, 9.011], [0.859, 4.606, 8.483], [10.102, 1.598, 11.385], [9.604, 2.291, 12.786], [1.22, 8.806, 6.677], [10.143, 6.05, 10.823], [5.626, 5.518, 10.434], [9.922, 4.499, 5.94], [8.8, 5.603, 5.544], [1.813, 5.718, 7.788], [5.887, 7.891, 8.492], [0.592, 5.041, 13.401], [10.27, 3.729, 12.942], [6.225, 9.165, 12.367], [4.932, 5.23, 7.943], [3.539, 5.602, 5.721], [1.704, 9.294, 10.807], [2.26, 10.564, 13.207], [0.9, 5.006, 5.424], [4.509, 9.681, 10.183], [0.592, 8.882, 9.757], [7.682, 8.254, 10.202], [6.136, 4.748, 17.568], [4.967, 3.49, 6.029], [1.839, 7.519, 5.934], [9.712, 1.391, 14.102], [8.409, 1.913, 5.906], [7.998, 6.759, 7.781], [3.024, 1.074, 8.268], [6.426, 6.216, 21.913], [7.538, 4.466, 21.622], [5.126, 1.065, 19.281], [10.259, 0.964, 21.425], [2.196, 9.623, 15.834], [7.868, 2.717, 23.436], [9.006, 2.663, 19.08], [5.059, 2.714, 23.388], [10.258, 4.459, 21.42], [3.762, 0.964, 23.011], [4.477, 1.249, 12.227], [2.289, 0.963, 21.619], [7.539, 0.969, 21.623], [2.103, 9.61, 17.879], [1.174, 2.714, 21.902], [3.699, 6.132, 19.606], [1.176, 9.714, 21.904], [2.617, 9.715, 23.434], [2.617, 2.716, 23.427], [9.014, 4.464, 23.009], [1.176, 6.212, 21.902], [10.01, 4.302, 19.382], [8.903, 9.812, 19.686], [7.852, 2.936, 15.82], [6.427, 9.718, 21.911], [7.481, 5.184, 13.743], [10.017, 7.961, 19.311], [0.891, 6.316, 19.78], [5.01, 0.967, 21.428], [4.708, 8.026, 19.319], [8.353, 1.118, 15.518], [9.013, 0.966, 23.011], [7.87, 6.215, 23.438], [3.059, 4.453, 15.521], [10.311, 2.715, 23.381], [5.06, 6.215, 23.387], [2.288, 7.964, 21.62], [6.423, 2.717, 21.912], [7.847, 5.995, 16.137], [2.398, 2.718, 16.038], [3.762, 7.963, 23.012], [3.76, 4.464, 23.011], [10.027, 0.969, 19.214], [10.256, 7.963, 21.421], [5.06, 9.714, 23.384], [3.25, 7.908, 17.941], [2.617, 6.214, 23.433], [6.055, 8.069, 17.838], [8.916, 5.981, 19.166], [9.016, 7.964, 23.012], [7.87, 9.72, 23.438], [0.98, 2.698, 19.8], [2.211, 6.18, 18.2], [3.451, 4.615, 17.626], [5.009, 7.964, 21.428], [10.312, 6.212, 23.377], [5.009, 4.464, 21.429], [2.289, 4.466, 21.616], [10.312, 9.709, 23.38], [6.172, 6.226, 19.756], [0.938, 9.525, 19.637], [6.136, 9.689, 19.844], [6.096, 2.81, 19.816], [6.674, 4.418, 15.603], [2.091, 4.492, 13.72], [7.538, 7.968, 21.628], [4.908, 4.432, 19.211], [7.304, 6.455, 18.048], [3.752, 2.539, 18.964], [8.551, 8.084, 17.907], [6.332, 7.575, 14.478], [0.737, 7.869, 17.583], [6.42, 1.116, 12.596], [6.863, 0.628, 14.379], [1.132, 0.965, 17.887], [8.281, 6.997, 14.419], [3.306, 5.042, 11.326], [7.453, 9.728, 18.211], [8.953, 10.88, 17.312], [4.175, 9.048, 14.037], [3.114, 10.534, 11.401], [4.864, 4.189, 14.814], [0.709, 7.509, 15.489], [3.704, 3.257, 12.107], [10.3, 5.825, 14.614], [5.677, 3.371, 12.039], [3.706, 10.072, 19.004], [8.502, 7.731, 12.572], [0.83, 4.441, 17.879], [2.041, 2.772, 17.972], [2.143, 6.204, 16.076], [8.019, 2.606, 12.441], [6.23, 0.687, 17.663], [9.445, 8.369, 15.233], [7.29, 4.464, 11.921]]}, "run_times": ["melt and quench of 2 cells with the learned potential PET-MAD, 64 runs (167 atoms): 2,119 to 5,516 s each on 4 vCPUs (AMD EPYC, Intel Xeon).", "r²SCAN relaxation, 127 runs (167 atoms): 116 to 1,240 s each on 16 vCPUs (AMD EPYC, Intel Xeon).", "HSE06 single point, 4 runs (167 atoms): 439 to 842 s each on 16 vCPUs (AMD EPYC, Intel Xeon)."]}